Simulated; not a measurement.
{"formula": "Li5NCl2", "space_group": "R-3m", "property": "lattice thermal conductivity", "of": {"temperature_K": 300}, "method": {"name": "the phonons' Boltzmann equation with three-phonon, four-phonon and isotope scattering, and wave-like tunnelling between branches, on forces from r²SCAN", "program": "The DFT code, phono3py 4.13 and FourPhonon 1.3, with our own scripts for the force constants", "known_error": "In our test of r²SCAN near 300 K on 7 crystals with such strongly damped phonons, it was typically a factor of 1.4 from the measured value, and mostly too low."}, "notes": ["The crystal is taken as perfectly ordered, and any mixing of its elements on one kind of site, as in a solid solution, would usually lower the conductivity, and greatly if their masses differ widely.", "The conductivity is a mean over directions, for the perfect lattice as it is at 0 K, whether or not that survives to this temperature.", "The force constants were fitted to the forces in 108 randomly displaced supercells, with Born charges found by perturbation theory with r²SCAN.", "The strongest bonds set the cubic forces' share, which says little of a loosely held atom.", "The carriers' medians are weighted by the heat that each mode carries, and that of the free path needn't be the product of the other two. These medians follow whichever modes still carry the heat, so more scattering can raise them.", "Branches are counted from the lowest at each wavevector.", "The phonons' mesh has 1,521 wavevectors, and a listed mode's share of the heat is that of all its equivalent wavevectors together. The modes nearest Γ also stand for the longer waves that the mesh misses, so their shares, and those of the lowest frequencies, depend on the mesh. The four-phonon rates are sampled at random, so the lifetime and share of a mode that is scattered mostly that way can be far off.", "Tunnelling between branches is in the conductivity, and is left out of the shares of the heat and of the medians.", "An element's sites are numbered in the order in which the structure lists them.", "Wavevectors q are in the reciprocal axes of the conventional cell.", "The remaining notes are on the crystal's structure and ground state.", "The gap in r²SCAN is typically 20 to 30% too narrow, by our tests."], "caution": "Some of these results are doubtful; see the notes after them.", "values": {"conductivity_W_per_m_K": 2.4, "conductivity_by_axis_W_per_m_K": {"a": 2.7, "b": 2.7, "c": 1.8}, "isotopically_pure_conductivity_W_per_m_K": 2.4, "conductivity_in_100_nm_grains_W_per_m_K": 2.1, "conductivity_by_axis_within_one_100_nm_grain_W_per_m_K": {"a": 2.5, "b": 2.5, "c": 1.4}, "frequency_below_which_heat_is_carried_in_100_nm_grains_cm-1": {"50%": 114, "90%": 276}, "percent_of_heat_by_the_lowest_three_branches_in_100_nm_grains": 54, "lattice_thermal_diffusivity_mm2_per_s": 0.96, "isochoric_heat_capacity_MJ_per_m3_K": 2.5, "heat_carriers": {"median_free_path_nm": 4.0, "median_speed_km_per_s": 3.1, "median_lifetime_ps": 1.5, "percent_of_heat_capacity_that_carries_half_the_heat": 2.5}, "frequency_below_which_heat_is_carried_cm-1": {"50%": 100, "90%": 238}, "percent_of_heat_by_frequency_cm-1": {"0 to 50": 21, "50 to 100": 28, "100 to 150": 25, "150 to 200": 14, "200 to 250": 2, "250 to 300": 2, "300 to 350": 1, "350 to 400": 2, "over 400": 5}, "percent_of_heat_by_branch": {"1": 14, "2": 21, "3": 24, "4": 9, "5": 10, "6": 5, "7 to 24": 17}, "modes_that_carry_the_most_heat": [{"branch": 3, "at": "q = (0, 0, 1/3)", "equivalent_wavevectors": 2, "frequency_cm-1": 25, "speed_km_per_s": 6.4, "lifetime_ps": 56, "percent_of_heat": 5.1}, {"branch": 3, "at": "q = (0, 1/13, 1/3)", "equivalent_wavevectors": 6, "frequency_cm-1": 59, "speed_km_per_s": 6.0, "lifetime_ps": 6.1, "percent_of_heat": 3.0}, {"branch": 2, "at": "q = (1/13, 0, 1/3)", "equivalent_wavevectors": 6, "frequency_cm-1": 37, "speed_km_per_s": 3.9, "lifetime_ps": 14, "percent_of_heat": 2.9}, {"branch": 3, "at": "q = (1/13, 0, 0)", "equivalent_wavevectors": 6, "frequency_cm-1": 55, "speed_km_per_s": 6.1, "lifetime_ps": 4.3, "percent_of_heat": 2.7}, {"branch": 2, "at": "q = (1/13, 0, 0)", "equivalent_wavevectors": 6, "frequency_cm-1": 33, "speed_km_per_s": 3.9, "lifetime_ps": 8.9, "percent_of_heat": 2.2}, {"branch": 1, "at": "q = (1/13, 0, 1/3)", "equivalent_wavevectors": 6, "frequency_cm-1": 35, "speed_km_per_s": 3.8, "lifetime_ps": 10, "percent_of_heat": 2.1}, {"branch": 2, "at": "q = (1/13, 0, 2/3)", "equivalent_wavevectors": 6, "frequency_cm-1": 46, "speed_km_per_s": 3.7, "lifetime_ps": 11, "percent_of_heat": 1.5}, {"branch": 1, "at": "q = (1/13, 0, 2/3)", "equivalent_wavevectors": 6, "frequency_cm-1": 44, "speed_km_per_s": 3.7, "lifetime_ps": 8.5, "percent_of_heat": 1.2}], "heat_capacity_weighted_anharmonic_linewidth_percent_of_frequency": 7.7, "that_linewidth_without_four_phonon_scattering_percent": 4.6, "cubic_forces_at_classical_thermal_displacements_percent_of_harmonic": 22, "four_phonon_percent_of_heat_carrying_phonons_scattering": 18, "tunnelling_percent_of_conductivity": 19}, "structure": {"cell": {"a": 3.623, "c": 28.568}, "sites": [["Li", "3a", 0, 0, 0], ["Li", "6c", 0, 0, 0.1741], ["Li", "6c", 0, 0, 0.4333], ["N", "3b", 0, 0, 0.5], ["Cl", "6c", 0, 0, 0.2817]], "relaxed_in": "r²SCAN", "starting_structure": "a calculated one from the Materials Project"}, "ground_state": {"method": "r²SCAN", "program": "dft", "energy_above_hull_meV_per_atom": 0, "magnetic_order": "none"}, "notes_on_the_results": {"notes": ["The conductivity would be 22% higher without four-phonon scattering, and unchanged in the relaxation-time approximation.", "Our own correction for the longest sound waves, which phono3py's mesh samples poorly, gives 6% of the conductivity.", "The grains' walls are taken to scatter every phonon. The conductivity in grains includes 0.45 W/(m K) of tunnelling, which was calculated again with the walls' scattering added to the modes' widths. The values by axis within one grain include tunnelling.", "Tunnelling isn't calculated again for the mean values without four-phonon scattering and with one isotope of each element, but is held at 0.45 W/(m K).", "By the fitted force constants, the lowest optical mode at Γ is 104 cm⁻¹, moving the atoms mostly perpendicular to c, with 97% of its kinetic energy on Cl; and the lowest mode of the waves that double the cell, at q = (0, 0, 3/2), is 62 cm⁻¹, moving the atoms mostly perpendicular to c, with 41% of its kinetic energy on Cl, 38% on Li (21% on Li2 and 16% on Li3) and 22% on N. A mode can be low because its atoms are heavy, so these shares needn't show which atom is held most loosely.", "At 300 K its phonons are strongly damped. Heat then also shifts their frequencies, which is left out, and can change the value by a third or more.", "A separate calculation of its harmonic spectrum, by frozen waves, found no imaginary mode at its own wavevectors."]}, "run_times": {"this_property": ["Drawing of randomly displaced supercells: 1 s on 4 vCPUs (Intel Xeon).", "r²SCAN single point, 112 runs: from 6 s (24 atoms, 2×2×2 k-mesh) to 16 s (40 atoms, 2×2×2 k-mesh) on 4 vCPUs, summing to 19 min.", "r²SCAN DFPT permittivity and Born charges with their ground state (8 atoms, 169 k-points, further k-points of its own for the field's response): 9 s on 16 vCPUs (AMD EPYC).", "phono3py and FourPhonon, phonon Boltzmann transport with three-phonon scattering and randomly sampled four-phonon processes, after a fit of force constants to given forces (8 atoms, 1,521 three-phonon q-points): 2.3 min on 16 vCPUs (AMD EPYC).", "Together these used 1.9 vCPU-hours."]}}